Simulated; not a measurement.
{"formula": "Cu3TaTe4", "space_group": "P-43m", "property": "point defect", "of": {"defect": "interstitial H"}, "method": {"name": "HSE06 supercell at one k-point, with the atoms held where r²SCAN+rVV10 left them after a search in PBEsol, and corrected for its size", "program": "VASP 6.6.1, with our DFT code for the band gap and the permittivities, and pydefect 0.10.1 for the correction", "known_error": "Hydrogen's levels were 0.09 eV from measured ones on average in eight semiconductors."}, "notes": ["Charges from +1 to −1 were calculated, in a supercell of 48 atoms whose images lie 10.2 Å apart. There, at one mean-value k-point, away from Γ, VASP relaxed eleven defect structures with PBEsol, and then, with r²SCAN+rVV10, the best at each charge that the defect held. A relaxation stops, often at its first step in the second functional, once it is predicted to gain under 4 meV more in the first or 8 meV in the second, and that gain is counted. One that runs out of steps may have up to 50 meV left. The size correction (after Kumagai and Oba) uses a static permittivity of 9.2.", "Only its likeliest places were calculated, so a lower one may have been missed. Only the nearest neighbours are listed, so longer bonds may be left out.", "The remaining notes are on the crystal's structure and ground state.", "r²SCAN+rVV10 puts Cu's and Ag's filled d levels too high, so such a compound's gap is typically 0.6 to 1.1 eV too narrow, and can close."], "caution": "Some of these results are doubtful; see the notes after them.", "structure": {"cell": {"a": 5.903}, "sites": [["Cu", "3c", 0, 0.5, 0.5], ["Ta", "1b", 0.5, 0.5, 0.5], ["Te", "4e", 0.2409, 0.2409, 0.2409]], "relaxed_in": "r²SCAN+rVV10", "starting_structure": "a calculated one from the Materials Project"}, "values": {"host_band_gap_eV": 1.72, "stable_charges": [1, 0, -1], "transition_levels": [{"charges": "+1/0", "above_valence_band_eV": 0.55, "below_conduction_band_eV": 1.17}, {"charges": "0/-1", "above_valence_band_eV": 0.77, "below_conduction_band_eV": 0.95}]}, "ground_state": {"method": "r²SCAN+rVV10", "program": "our DFT code", "energy_above_hull_meV_per_atom": 0, "magnetic_order": "none"}, "notes_on_the_results": {"notes": ["VASP then ran HSE06 on three of the defect's structures and on the perfect cell, with the atoms held. Those are the states that were stable in r²SCAN or might become so, and the hybrid hasn't tested any other charge. The valence-band top is the perfect cell's highest level, moved by r²SCAN's step from its k-point to the true top, and the gap of 1.7 eV is HSE06's by our DFT code. These values leave out spin–orbit coupling, which narrows the ground state's gap by 0.09 eV.", "As the Fermi level rises through the gap, the defect's charge goes from +1 to 0, then −1. (+1/0) lies 0.55 eV above the valence-band top and 1.17 eV below the conduction-band bottom. (0/−1) lies 0.77 eV above the valence-band top and 0.95 eV below the conduction-band bottom.", "Counting from the valence-band top, the study from r²SCAN+rVV10's energies, in the same gap, has (+1/0) at 0.52 eV; (0/−1) at 0.90 eV.", "At a charge of +1, it has 1 Cu at 1.58 Å and 1 Te at 1.83 Å. At a charge of 0, with one unpaired electron and 67% of the atoms' spin on one Cu, three Te and one H, it has 1 Cu at 1.70 Å and 1 Ta at 1.86 Å. At a charge of −1, it has 1 Ta at 1.79 Å.", "The charge 0 is stable by only 0.11 eV, which is within this method's error, so it may not be stable at all."]}, "run_times": {"this_property": ["Our DFT code, r²SCAN single point, 2 runs (8 atoms): 6 s (54 k-points) and 14 s (256 k-points) on 4 vCPUs.", "Our DFT code, r²SCAN single point with band energies, 3 runs (8 atoms): from 7 s (5×5×5 k-mesh, bands at 4 k-points) to 19 s (54 k-points, bands at 29 k-points) on 4 vCPUs, summing to 38 s.", "Our DFT code, HSE06 single point with band energies (8 atoms, 5×5×5 k-mesh, bands at 6 k-points): 1.9 min on 16 vCPUs (Intel Xeon).", "Our DFT code, r²SCAN DFPT Γ-point phonons, permittivity and Born charges with their ground state (8 atoms, 5×5×5 k-mesh, further k-points of its own for the field's response): 22 s on 16 vCPUs (AMD EPYC).", "pydefect, finite-size charge corrections, 13 runs: 2 to 3 s each on 4 vCPUs, summing to 30 s.", "Its runs, timed or not, include those on the perfect crystal, and the semilocal search for the defect's structures."]}}